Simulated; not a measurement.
{"formula": "CaMg2Ga2N4", "space_group": "Cm", "property": "lattice thermal conductivity", "of": {"temperature_K": 300}, "method": {"name": "the phonons' Boltzmann equation with three-phonon, four-phonon and isotope scattering, and wave-like tunnelling between branches, on forces from r²SCAN", "program": "The DFT code, phono3py 4.13 and FourPhonon 1.3, with our own scripts for the force constants", "known_error": "In our test of r²SCAN near 300 K on 44 crystals that are bonded in three dimensions, it lay typically 13% above single crystals' measured values and 50% above polycrystals', and one in ten was off by a factor of 2."}, "notes": ["The crystal is taken as perfectly ordered, and any mixing of its elements on one kind of site, as in a solid solution, would usually lower the conductivity, and greatly if their masses differ widely.", "The conductivity is a mean over directions, for the perfect lattice as it is at 0 K, whether or not that survives to this temperature.", "The force constants were fitted to the forces in 158 randomly displaced supercells, with Born charges found by perturbation theory with r²SCAN.", "The strongest bonds set the cubic forces' share, which says little of a loosely held atom.", "The carriers' medians are weighted by the heat that each mode carries, and that of the free path needn't be the product of the other two. These medians follow whichever modes still carry the heat, so more scattering can raise them.", "Branches are counted from the lowest at each wavevector.", "The phonons' mesh has 1,050 wavevectors, and a listed mode's share of the heat is that of all its equivalent wavevectors together. The modes nearest Γ also stand for the longer waves that the mesh misses, so their shares, and those of the lowest frequencies, depend on the mesh.", "Tunnelling between branches is in the conductivity, and is left out of the shares of the heat and of the medians.", "An element's sites are numbered in the order in which the structure lists them.", "Wavevectors q are in the reciprocal axes of the conventional cell.", "The remaining notes are on the crystal's structure and ground state.", "The gap in r²SCAN is typically 20 to 30% too narrow, by our tests."], "structure": {"cell": {"a": 11.35, "b": 3.291, "c": 8.157, "beta": 132.48}, "sites": [["Ca", "2a", 0, 0, 0], ["Mg", "2a", 0.2049, 0, 0.8536], ["Mg", "2a", 0.6699, 0, 0.4882], ["Ga", "2a", 0.4126, 0, 0.6173], ["Ga", "2a", 0.8525, 0, 0.2175], ["N", "2a", 0.2808, 0, 0.6911], ["N", "2a", 0.4386, 0, 0.1908], ["N", "2a", 0.6272, 0, 0.9137], ["N", "2a", 0.8484, 0, 0.4473]], "relaxed_in": "r²SCAN", "starting_structure": "a calculated one, made by putting other elements into a structure from the Materials Project or the Crystallography Open Database and relaxing it with the learned potential PET-OMat"}, "values": {"conductivity_W_per_m_K": 9.9, "conductivity_by_axis_W_per_m_K": {"a": 7.2, "b": 14, "c": 7.9}, "principal_conductivities_W_per_m_K": [7.2, 8.9, 14], "isotopically_pure_conductivity_W_per_m_K": 10, "conductivity_in_100_nm_grains_W_per_m_K": 6.4, "conductivity_by_axis_within_one_100_nm_grain_W_per_m_K": {"a": 4.2, "b": 9.8, "c": 4.8}, "frequency_below_which_heat_is_carried_in_100_nm_grains_cm-1": {"50%": 107, "90%": 291}, "percent_of_heat_by_the_lowest_three_branches_in_100_nm_grains": 67, "lattice_thermal_diffusivity_mm2_per_s": 4.0, "isochoric_heat_capacity_MJ_per_m3_K": 2.51, "heat_carriers": {"median_free_path_nm": 45, "median_speed_km_per_s": 3.8, "median_lifetime_ps": 11, "percent_of_heat_capacity_that_carries_half_the_heat": 0.98}, "frequency_below_which_heat_is_carried_cm-1": {"50%": 82, "90%": 230}, "percent_of_heat_by_frequency_cm-1": {"0 to 50": 20, "50 to 100": 43, "100 to 150": 19, "150 to 200": 7, "200 to 250": 2, "250 to 300": 3, "300 to 350": 2, "over 350": 4}, "percent_of_heat_by_branch": {"1": 22, "2": 35, "3": 21, "4": 4, "5": 3, "6": 2, "7 to 27": 13}, "modes_that_carry_the_most_heat": [{"branch": 3, "at": "q = (0, 1/15, 0)", "equivalent_wavevectors": 2, "frequency_cm-1": 54, "speed_km_per_s": 7.7, "lifetime_ps": 35, "percent_of_heat": 2.8}, {"branch": 3, "at": "q = (0, 0, 1/7)", "equivalent_wavevectors": 2, "frequency_cm-1": 58, "speed_km_per_s": 7.3, "lifetime_ps": 28, "percent_of_heat": 2.1}, {"branch": 2, "at": "q = (1/5, 0, −1/7)", "equivalent_wavevectors": 2, "frequency_cm-1": 28, "speed_km_per_s": 4.9, "lifetime_ps": 74, "percent_of_heat": 2.1}, {"branch": 2, "at": "q = (1/5, 1/15, −1/7)", "equivalent_wavevectors": 4, "frequency_cm-1": 41, "speed_km_per_s": 4.6, "lifetime_ps": 41, "percent_of_heat": 1.9}, {"branch": 3, "at": "q = (1/5, 0, 0)", "equivalent_wavevectors": 2, "frequency_cm-1": 58, "speed_km_per_s": 7.0, "lifetime_ps": 26, "percent_of_heat": 1.9}, {"branch": 3, "at": "q = (0, 1/15, 1/7)", "equivalent_wavevectors": 4, "frequency_cm-1": 72, "speed_km_per_s": 6.7, "lifetime_ps": 17, "percent_of_heat": 1.8}, {"branch": 2, "at": "q = (0, 1/15, 1/7)", "equivalent_wavevectors": 4, "frequency_cm-1": 49, "speed_km_per_s": 4.6, "lifetime_ps": 34, "percent_of_heat": 1.7}, {"branch": 1, "at": "q = (1/5, 1/15, −1/7)", "equivalent_wavevectors": 4, "frequency_cm-1": 37, "speed_km_per_s": 4.2, "lifetime_ps": 40, "percent_of_heat": 1.6}], "heat_capacity_weighted_anharmonic_linewidth_percent_of_frequency": 1.3, "cubic_forces_at_classical_thermal_displacements_percent_of_harmonic": 16, "four_phonon_percent_of_heat_carrying_phonons_scattering": 5, "tunnelling_percent_of_conductivity": 2}, "ground_state": {"method": "r²SCAN", "program": "dft", "energy_above_hull_meV_per_atom": 14, "magnetic_order": "none"}, "notes_on_the_results": {"notes": ["The direction of the lowest principal value lies 7° from a.", "The conductivity would be 6% higher without four-phonon scattering, and 2% lower in the relaxation-time approximation.", "Our own correction for the longest sound waves, which phono3py's mesh samples poorly, gives 13% of the conductivity.", "The grains' walls are taken to scatter every phonon. The conductivity in grains includes 0.25 W/(m K) of tunnelling, which was calculated again with the walls' scattering added to the modes' widths. The values by axis within one grain include tunnelling.", "By the fitted force constants, the lowest optical mode at Γ is 112 cm⁻¹, moving the atoms mostly along b, with 84% of its kinetic energy on Ca and 12% on Ga; and the lowest mode of the waves that double the cell, at q = (0, 0, 1/2), is 80 cm⁻¹, moving the atoms mostly along b, with 61% of its kinetic energy on Ca and 23% on Ga (22% on Ga1). A mode can be low because its atoms are heavy, so these shares needn't show which atom is held most loosely.", "A separate calculation of its harmonic spectrum, by frozen waves, found no imaginary mode at its own wavevectors."]}, "run_times": {"this_property": ["Drawing of randomly displaced supercells: 2 s on 4 vCPUs (AMD EPYC).", "r²SCAN single point, 148 runs: from 8 s (27 atoms, 8 k-points) to 33 s (45 atoms, 2×2×2 k-mesh) on 4 vCPUs (AMD EPYC), summing to 38 min.", "r²SCAN single point, 14 runs (45 atoms, 12 k-points): 8 to 12 s each on 16 vCPUs (AMD EPYC), summing to 2.1 min.", "r²SCAN DFPT permittivity and Born charges with their ground state (9 atoms, 160 k-points, further k-points of its own for the field's response): 21 s on 16 vCPUs (AMD EPYC).", "phono3py and FourPhonon, phonon Boltzmann transport with three-phonon scattering and randomly sampled four-phonon processes, after a fit of force constants to given forces (9 atoms, 1,050 three-phonon q-points): 5.8 min on 16 vCPUs (AMD EPYC).", "Together these used 4.8 vCPU-hours."]}}